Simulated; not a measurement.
{"formula": "Ba4N2ClF", "space_group": "R-3m", "property": "spin–orbit splittings at the band edges", "method": {"name": "r²SCAN with spin–orbit coupling", "program": "dft", "known_error": "In our tests on 11 semiconductors with no atom heavier than tellurium, r²SCAN's split-off energies were typically 5% under the measured ones (in Carrier and Wei, arXiv:cond-mat/0403409), while its gaps are usually too narrow, and its spin splittings have had only one test against measurement (Sakano et al., arXiv:1205.3005)."}, "notes": ["The bands, and so the gap, were made self-consistent with spin–orbit coupling, with no atom moved.", "The crystal has an inversion, which with time reversal keeps every level twofold, so no band's spins are split.", "Coordinates of k are in the reciprocal axes of the conventional cell.", "The remaining notes are on the crystal's structure and ground state.", "The gap in r²SCAN+rVV10 is typically 20 to 30% too narrow, by our tests."], "values": {"r²SCAN_gap_without_the_coupling_eV": 1.18, "r²SCAN_gap_with_the_coupling_eV": 1.17, "valence_top_at": "zone-boundary point k = (0, 0.5, 1)", "conduction_bottom_at": "zone-boundary point k = (0, 0.5, 1)", "valence_spin_splitting_meV": 0, "valence_spin_splitting_coefficient_α_eV_Å": 0, "conduction_spin_splitting_meV": 0, "conduction_spin_splitting_coefficient_α_eV_Å": 0}, "structure": {"cell": {"a": 4.025, "c": 42.43}, "sites": [["Ba", "6c", 0, 0, 0.1253], ["Ba", "6c", 0, 0, 0.3886], ["N", "6c", 0, 0, 0.2431], ["Cl", "3a", 0, 0, 0], ["F", "3b", 0, 0, 0.5]], "relaxed_in": "r²SCAN+rVV10", "starting_structure": "a calculated one, made by putting other elements into a structure from the Materials Project or the Crystallography Open Database and relaxing it with the learned potential PET-OMat"}, "ground_state": {"method": "r²SCAN+rVV10", "program": "dft", "energy_above_hull_meV_per_atom": 2, "magnetic_order": "none"}, "notes_on_the_results": {"notes": ["Without the coupling, neither edge is a threefold level that lies clear of the other bands, so no split-off energy is given."]}, "run_times": {"this_property": ["r²SCAN single point, 2 runs (8 atoms): 8 s (64 k-points) and 11 s (200 k-points) on 4 vCPUs (AMD EPYC).", "r²SCAN single point with band energies, 3 runs (8 atoms, 64 k-points): from 11 s (bands at 19 k-points) to 13 s (bands at 51 k-points) on 4 vCPUs (AMD EPYC), summing to 36 s.", "r²SCAN+SOC single point with band energies (8 atoms, 64 k-points, with a search for the band edges over many further k-points): 9 s on 16 vCPUs (AMD EPYC).", "Together these used 6.1 vCPU-minutes."]}}